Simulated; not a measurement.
{"formula": "Yb4Mg3H14", "space_group": "P-62m", "property": "Raman spectrum", "method": {"name": "harmonic modes at Γ, from force constants, Born charges and Raman tensors by perturbation theory in r²SCAN, with Placzek's formula for a powder's areas at 532 nm and 300 K, off resonance", "program": "The DFT code, with our own scripts for the modes, their symmetries and their areas", "known_error": "In our tests on 40 insulators, half of 110 measured Raman lines were met within 1.4%, and nine in ten within 7%; none of those crystals had an imaginary mode at Γ."}, "notes": ["Strongest means of largest area. Widths aren't calculated, and a narrow line may stand taller.", "Only a few kinds of bond are examined in naming a mode's motion, so it may also stretch others.", "The values leave out spin–orbit coupling.", "The remaining notes are on the crystal's structure and ground state.", "r²SCAN binds trivalent Yb too weakly, by about 0.6 eV for each Yb atom beyond its usual error, and divalent YbCl₂ by 0.4, in our tests against measurement.", "r²SCAN puts ytterbium's filled 4f states too high, so the real gap may be much wider than r²SCAN's.", "With spin–orbit coupling a gap in r²SCAN is usually too narrow, so it needn't be nearer the real one than the gap without."], "caution": "Some of these results are doubtful; see the notes after them.", "values": {"lines_allowed_by_symmetry": 26, "strongest_line_cm-1": null, "strongest_line_percent_of_area": null, "strongest_line_efficiency_1e-9_per_cm_per_sr": null, "total_efficiency_1e-9_per_cm_per_sr": null, "lines": [{"frequency_cm-1": 92, "symmetry": "E″", "area_percent_of_strongest": null, "kinetic_energy_and_motion": "Yb 98%"}, {"frequency_cm-1": 99, "symmetry": "E′", "area_percent_of_strongest": null, "kinetic_energy_and_motion": "Yb 94%"}, {"frequency_cm-1": 111, "symmetry": "E′", "area_percent_of_strongest": null, "kinetic_energy_and_motion": "Yb 100%"}, {"frequency_cm-1": 133, "symmetry": "A1′", "area_percent_of_strongest": null, "kinetic_energy_and_motion": "Yb 77%, Mg 23%"}, {"frequency_cm-1": 161, "symmetry": "E′", "area_percent_of_strongest": null, "kinetic_energy_and_motion": "Mg 82%, Yb 16%"}, {"frequency_cm-1": 175, "symmetry": "A1′", "area_percent_of_strongest": null, "kinetic_energy_and_motion": "Mg 77%, Yb 23%"}, {"frequency_cm-1": 230, "symmetry": "E″", "area_percent_of_strongest": null, "kinetic_energy_and_motion": "Mg 96%"}, {"frequency_cm-1": 249, "symmetry": "E′", "area_percent_of_strongest": null, "kinetic_energy_and_motion": "Mg 96%"}, {"frequency_cm-1": 626, "symmetry": "E′", "area_percent_of_strongest": null, "kinetic_energy_and_motion": "H 97%"}, {"frequency_cm-1": 699, "symmetry": "E″", "area_percent_of_strongest": null, "kinetic_energy_and_motion": "H 100%"}, {"frequency_cm-1": 761, "symmetry": "E′", "area_percent_of_strongest": null, "kinetic_energy_and_motion": "H 100%"}, {"frequency_cm-1": 793, "symmetry": "E″", "area_percent_of_strongest": null, "kinetic_energy_and_motion": "H 100%"}, {"frequency_cm-1": 815, "symmetry": "E′", "area_percent_of_strongest": null, "kinetic_energy_and_motion": "H 99%"}, {"frequency_cm-1": 817, "symmetry": "A1′", "area_percent_of_strongest": null, "kinetic_energy_and_motion": "H 100%"}, {"frequency_cm-1": 940, "symmetry": "E″", "area_percent_of_strongest": null, "kinetic_energy_and_motion": "H 100%"}, {"frequency_cm-1": 965, "symmetry": "E′", "area_percent_of_strongest": null, "kinetic_energy_and_motion": "H 100%"}, {"frequency_cm-1": 1011, "symmetry": "E″", "area_percent_of_strongest": null, "kinetic_energy_and_motion": "H 100%"}, {"frequency_cm-1": 1037, "symmetry": "E′", "area_percent_of_strongest": null, "kinetic_energy_and_motion": "H 100%"}, {"frequency_cm-1": 1046, "symmetry": "E′", "area_percent_of_strongest": null, "kinetic_energy_and_motion": "H 100%; stretches Mg–H"}, {"frequency_cm-1": 1085, "symmetry": "A1′", "area_percent_of_strongest": null, "kinetic_energy_and_motion": "H 100%"}, {"frequency_cm-1": 1116, "symmetry": "E″", "area_percent_of_strongest": null, "kinetic_energy_and_motion": "H 98%; stretches Mg–H"}, {"frequency_cm-1": 1159, "symmetry": "E′", "area_percent_of_strongest": null, "kinetic_energy_and_motion": "H 100%; stretches Mg–H"}, {"frequency_cm-1": 1178, "symmetry": "A1′", "area_percent_of_strongest": null, "kinetic_energy_and_motion": "H 100%; stretches Mg–H"}, {"frequency_cm-1": 1213, "symmetry": "A1′", "area_percent_of_strongest": null, "kinetic_energy_and_motion": "H 100%; stretches Mg–H"}, {"frequency_cm-1": 1544, "symmetry": "E′", "area_percent_of_strongest": null, "kinetic_energy_and_motion": "H 99%; stretches Mg–H"}, {"frequency_cm-1": 1568, "symmetry": "E′", "area_percent_of_strongest": null, "kinetic_energy_and_motion": "H 98%; stretches Mg–H"}], "optical_modes_by_where_symmetry_allows_them": {"Raman": "6A1′ + 7E″", "infrared": "7A2″", "Raman and infrared": "13E′", "neither Raman nor infrared": "3A1″ + 4A2′"}, "mean_electronic_permittivity": 8.76}, "structure": {"cell": {"a": 6.115, "c": 6.712}, "sites": [["Yb", "2c", "1/3", "2/3", 0], ["Yb", "2e", 0, 0, 0.2339], ["Mg", "3g", 0.4383, 0, 0.5], ["H", "2d", "1/3", "2/3", 0.5], ["H", "3f", 0.7367, 0, 0], ["H", "3g", 0.7739, 0, 0.5], ["H", "6i", 0.382, 0, 0.2163]], "relaxed_in": "r²SCAN", "starting_structure": "a calculated one from the Materials Project"}, "ground_state": {"method": "r²SCAN", "program": "dft", "energy_above_hull_meV_per_atom": 14, "magnetic_order": "none"}, "notes_on_the_results": {"notes": ["The program's own bound on the numerical error of the Raman tensors, in r²SCAN, stayed over a quarter of their largest entry on the meshes that were tried. That happens where the bands are light and the gap is narrow, and here the gap on the k-mesh is about 0.8 eV. So the lines' areas are unsettled, and nothing that rests on them counts as a value.", "By the unsettled areas, the line of largest area, at 1178 cm⁻¹ and of symmetry A1′, has an efficiency of 15844 × 10⁻⁹ per cm and steradian, and 42% of the area of all the transverse lines. Together, they have 37467 × 10⁻⁹ per cm and steradian.", "The line at 1213 cm⁻¹ is 70% as strong as the strongest, so the calculation's error could make them change places.", "In the vibration at 1178 cm⁻¹, with the largest move of an atom taken as 0.1 Å, the first-order changes of length include −0.04 to +0.10 Å for Mg–H (1.81 to 2.05 Å long, and changing most at 1.93) and −0.06 to +0.03 Å for Yb–H (2.25 to 2.40 Å long, and changing most at 2.40).", "For the three strongest lines by the unsettled areas, the sites with at least 15% of the kinetic energy are: H4 (86%) in the A1′ line at 1178 cm⁻¹; H3 (86%) in the A1′ line at 1213 cm⁻¹; H4 (93%) in the A1′ line at 817 cm⁻¹. An element's sites are numbered in the structure's order.", "The Raman tensors hadn't settled with the k-points and the real-space grids. The DFT code bounds their error by 36% of the largest entry, and a strength goes as their square.", "With a least direct gap of only 0.75 eV in r²SCAN, the Raman strengths are rough, and in our test a gap of 1.2 eV gave ZnO the wrong strongest line. They grow fast as a gap narrows, so any error in the gap shows in them, and a laser of 2.33 eV that is near the real gap, or above it, gives other strengths, by resonance.", "An imaginary frequency means that in r²SCAN the crystal would distort along that vibration. Moving the atoms along the vibration at 119i cm⁻¹ would lower the space group to P321.", "Polar modes are given at their transverse frequencies, with only the Raman area that is scattered within about 15 cm⁻¹ of those. Their longitudinal and oblique waves scatter at other frequencies, up to 1576 cm⁻¹, and are left out of the lines, the total and the shares.", "An imaginary mode, A1″ at 119i cm⁻¹, isn't Raman-active, and so isn't among the lines.", "Its harmonic spectrum, by frozen waves, has a mode of 119i cm⁻¹ at Γ, so the crystal may distort at 0 K, and all of this is for the undistorted structure."]}, "run_times": {"this_property": ["r²SCAN DFPT Γ-point phonons, permittivity and Born charges with their ground state (21 atoms, 6×6×6 k-mesh, 6×6×6 k-mesh for the field's response in a reduced basis): 17 min on 16 vCPUs (AMD EPYC).", "r²SCAN DFPT Raman tensors and χ⁽²⁾ with their ground state, 2 runs (21 atoms, 6×6×6 k-mesh for the field's response in a reduced basis): 17 min (4×4×4 k-mesh) and 19 min (5×5×5 k-mesh) on 16 vCPUs (Intel Xeon).", "Together these used 14 vCPU-hours."]}}